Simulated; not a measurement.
{"series": "CoCp(CO)2* → Co(cyclo[CCHCHCHCH])(CO)2* + H* (Cp is cyclopentadienyl, C5H5) on CoSi₂(111)", "what_changes": "the layer that covers the face", "about": "These values are gathered from the members' own records, and the series may have further members that aren't given here. A pair of members is compared in the methods that have both. The methods disagree on it if two put it in opposite orders, each by more than any stated margin, and it's otherwise too close to tell if one is within that margin. Signs are counted likewise. A percentage is null where the mean size is within the margin. Agreement between methods doesn't show that they're right.", "quantities": [{"quantity": "the top above the free molecule, in eV", "methods_and_checks": ["Plane-wave PAW DFT. rev-vdW-DF2 made the structures and vibrations, from starts that learned potentials proposed, and r²SCAN+rVV10, optB88-vdW and RPBE are single points on those structures. optB88-vdW is close kin to rev-vdW-DF2, so their agreement shows little. RPBE has no dispersion, so it binds large fragments too weakly, to the slab and to each other. A star marks what is adsorbed. Energies are electronic, with no zero-point energy unless they say so. PET-MAD ran with D3 dispersion. A covered cell keeps its whole layer, and no barrier to getting through that is counted. Against 15 barriers of small molecules on Ru, Rh, Ir and NiAl, derived from measurements (three are those of functionals that match molecular beams, one of them RPBE), the mean absolute error was 0.41 eV (46% of the mean size) in rev-vdW-DF2, 0.50 (55%) in r²SCAN+rVV10, 0.35 (39%) in optB88-vdW and 0.16 (18%) in RPBE. On average rev-vdW-DF2 put the 7 from the gas 0.56 eV (77%) too low, the 5 splittings on the surface 0.29 eV (31%) too low and the 3 recombinations 0.28 eV (22%) too high. In rev-vdW-DF2, 29 differences between them of over 0.2 eV (0.87 on average) were 58% off, and 86% had the right sign. So rev-vdW-DF2 missed our pass mark (0.2 eV and 25%, with differences under 50% off and 85% right in sign). RPBE met it. Trends between faces are barely tested. No measured case had a halogen, a precursor or a large ligand, or was on Mo or a silicide. That check is of clean faces. Among spectators only two values were checked, water's binding among O on Ru and CO's barrier to burning among O on Rh (with 0.44 of a layer, against the measured 0.5), and the mean absolute error was 0.18 eV (20% of the mean size) in rev-vdW-DF2, 0.33 (37%) in r²SCAN+rVV10, 0.18 (21%) in optB88-vdW and 0.27 (30%) in RPBE. These are too few for a pass."], "members": [{"member": "none", "rev-vdW-DF2": -0.53, "r²SCAN+rVV10": -0.98, "optB88-vdW": -0.36, "RPBE": 1.07}, {"member": "Co(Cp)*, 2 in the cell, or 1.3 a nm² (Cp is cyclopentadienyl, C5H5)", "note": "Its own record lists doubts.", "rev-vdW-DF2": -0.47, "r²SCAN+rVV10": -0.7, "optB88-vdW": -0.38, "RPBE": 1.48}, {"member": "(Cp)*, 3 in the cell, or 2.0 a nm² (Cp is cyclopentadienyl, C5H5)", "note": "Its own record lists doubts. ", "rev-vdW-DF2": -0.19, "r²SCAN+rVV10": -0.16, "optB88-vdW": -0.37, "RPBE": 1.56}, {"member": "N(CH3)2*, 4 in the cell, or 2.7 a nm²", "rev-vdW-DF2": 0.0, "r²SCAN+rVV10": -0.22, "optB88-vdW": 0.0, "RPBE": 2.0}, {"member": "(Cp)*, 5 in the cell, or 3.4 a nm² (Cp is cyclopentadienyl, C5H5)", "note": "Its own record lists doubts. ", "rev-vdW-DF2": 1.23, "r²SCAN+rVV10": 1.07, "optB88-vdW": 1.19, "RPBE": 3.92}, {"member": "CH3*, 8 in the cell, or 5.4 a nm²", "note": "Its own record lists doubts.", "rev-vdW-DF2": -0.26, "r²SCAN+rVV10": -0.2, "optB88-vdW": -0.4, "RPBE": 1.7}, {"member": "Co*, 9 in the cell, or 6.1 a nm²", "note": "Its own record lists doubts.", "rev-vdW-DF2": -2.4, "r²SCAN+rVV10": -2.56, "optB88-vdW": -2.31, "RPBE": -0.71}, {"member": "I*, 9 in the cell, or 6.1 a nm²", "note": "Its own record lists doubts. ", "rev-vdW-DF2": 1.4, "r²SCAN+rVV10": 1.03, "optB88-vdW": 1.54, "RPBE": 3.46}, {"member": "Cl*, 12 in the cell, or 8.1 a nm²", "note": "Its own record lists doubts. ", "rev-vdW-DF2": 1.93, "r²SCAN+rVV10": 1.93, "optB88-vdW": 1.86, "RPBE": 4.01}, {"member": "H*, 12 in the cell, or 8.1 a nm²", "note": "Its own record lists doubts. ", "r²SCAN+rVV10": -0.02, "optB88-vdW": -0.28, "RPBE": 1.69}, {"member": "Si*, 24 in the cell, or 16.1 a nm²", "note": "Its own record lists doubts.", "rev-vdW-DF2": 0.05, "r²SCAN+rVV10": -0.08, "optB88-vdW": -0.07, "RPBE": 1.33}]}]}